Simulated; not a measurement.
{"formula": "CaAg2GaF8", "space_group": "P2/m", "property": "band gap", "method": {"name": "HSE06, without phonons or spin–orbit coupling", "program": "dft", "known_error": "We have no test on such magnets, and in our tests on 44 magnetic insulators of 3d metals HSE06 missed the measured gap by 0.7 eV on average."}, "notes": ["The least direct gap is taken within one spin.", "Coordinates of k are in the reciprocal axes of the conventional cell.", "The remaining notes are on the crystal's structure and ground state.", "r²SCAN can choose the wrong magnetic order, or give one to a crystal that really has none."], "caution": "The crystal's structure or ground state is in some doubt; see the notes after the results.", "structure": {"cell": {"a": 4.952, "b": 6.7, "c": 5.233, "beta": 94.07}, "sites": [["Ag", "2i", 0, 0.2645, 0], ["Ca", "1g", 0.5, 0, 0.5], ["Ga", "1h", 0.5, 0.5, 0.5], ["F", "2m", 0.1347, 0, 0.2265], ["F", "2n", 0.1801, 0.5, 0.2725], ["F", "4o", 0.3631, 0.2888, 0.6954]], "relaxed_in": "r²SCAN", "starting_structure": "a calculated one from the Alexandria database"}, "values": {"band_gap_eV": 0.94, "gap_type": "indirect, but nearly direct", "valence_top_at": "Γ", "conduction_bottom_at": "zone-boundary point k = (0, 0.5, 0.5)", "least_direct_gap_eV": 0.97, "least_direct_gap_at": "zone-boundary point k = (0, 0.5, 0)", "sizes_of_the_largest_moments_within_atomic_spheres_μB": {"Ag": 0.33, "F": 0.12}}, "ground_state": {"method": "r²SCAN", "program": "dft", "energy_above_hull_meV_per_atom": 55, "band_gap_eV": 0.45, "magnetic_order": "ferromagnetic", "kind_of_order_is_decided_in_this_method": false}, "notes_on_the_results": {"notes": ["Both edges belong to the minority spin.", "The remaining notes are on the crystal's structure and ground state.", "The magnetic order is undecided, since the lowest states are too close to rank with confidence."]}, "run_times": {"this_property": ["HSE06 single point with band energies (12 atoms, 45 k-points, bands at 8 k-points, spin-polarised): 24 s on 16 vCPUs (AMD EPYC).", "PBEsol+U single point, 2 runs (12 atoms, 20 k-points, spin-polarised): 7 to 8 s each on 4 vCPUs (AMD EPYC).", "PBEsol+U search for the lowest filling of the orbitals (12 atoms, 20 k-points, spin-polarised, light settings): 7 s on 4 vCPUs (AMD EPYC).", "HSE06 single point with band energies (12 atoms, 45 k-points, bands at 8 k-points, spin-polarised): 3.0 min on 16 vCPUs (AMD EPYC).", "Together these used 56 vCPU-minutes."]}}